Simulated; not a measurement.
{"formula": "LaCuO2", "space_group": "P6_3/mmc", "property": "lattice thermal conductivity", "of": {"temperature_K": 300}, "method": {"name": "the phonons' Boltzmann equation with three-phonon, four-phonon and isotope scattering, and wave-like tunnelling between branches, on forces from r²SCAN", "program": "The DFT code, phono3py 4.13 and FourPhonon 1.3, with our own scripts for the force constants", "known_error": "In our test of r²SCAN near 300 K on 44 crystals that are bonded in three dimensions, it lay typically 13% above single crystals' measured values and 50% above polycrystals', and one in ten was off by a factor of 2."}, "notes": ["The crystal is taken as perfectly ordered, and any mixing of its elements on one kind of site, as in a solid solution, would usually lower the conductivity, and greatly if their masses differ widely.", "The conductivity is a mean over directions, for the perfect lattice as it is at 0 K, whether or not that survives to this temperature.", "The force constants were fitted to the forces in 78 randomly displaced supercells, with Born charges found by perturbation theory with r²SCAN.", "The strongest bonds set the cubic forces' share, which says little of a loosely held atom.", "The carriers' medians are weighted by the heat that each mode carries, and that of the free path needn't be the product of the other two. These medians follow whichever modes still carry the heat, so more scattering can raise them.", "Branches are counted from the lowest at each wavevector.", "The phonons' mesh has 1,445 wavevectors, and a listed mode's share of the heat is that of all its equivalent wavevectors together. The modes nearest Γ also stand for the longer waves that the mesh misses, so their shares, and those of the lowest frequencies, depend on the mesh.", "Tunnelling between branches is in the conductivity, and is left out of the shares of the heat and of the medians.", "The grains' walls are taken to scatter every phonon. The values by axis within one grain have the bulk crystal's tunnelling.", "Wavevectors q are in the reciprocal axes of the conventional cell.", "The remaining notes are on the crystal's structure and ground state.", "r²SCAN binds monovalent Cu in oxides too weakly against divalent Cu and the metal, by about 0.1 eV for each Cu atom in our test against measurement. So it makes Cu₂O unstable against CuO and Cu, though the real one is stable.", "r²SCAN puts Cu's and Ag's filled d levels too high, so such a compound's gap is typically 0.8 to 1.5 eV too narrow, and can close."], "caution": "Some of these results are doubtful; see the notes after them.", "structure": {"cell": {"a": 3.851, "c": 11.267}, "sites": [["La", "2a", 0, 0, 0], ["Cu", "2c", "1/3", "2/3", 0.25], ["O", "4f", "1/3", "2/3", 0.0907]], "relaxed_in": "r²SCAN", "starting_structure": "a calculated one from the Open Quantum Materials Database"}, "values": {"conductivity_W_per_m_K": 14, "conductivity_by_axis_W_per_m_K": {"a": 13, "b": 13, "c": 16}, "isotopically_pure_conductivity_W_per_m_K": 14, "conductivity_in_100_nm_grains_W_per_m_K": 6.1, "conductivity_by_axis_within_one_100_nm_grain_W_per_m_K": {"a": 5.8, "b": 5.8, "c": 6.8}, "frequency_below_which_heat_is_carried_in_100_nm_grains_cm-1": {"50%": 61, "90%": 149}, "percent_of_heat_by_the_lowest_three_branches_in_100_nm_grains": 55, "lattice_thermal_diffusivity_mm2_per_s": 7.2, "isochoric_heat_capacity_MJ_per_m3_K": 1.93, "heat_carriers": {"median_free_path_nm": 130, "median_speed_km_per_s": 2.9, "median_lifetime_ps": 39, "percent_of_heat_capacity_that_carries_half_the_heat": 0.79}, "frequency_below_which_heat_is_carried_cm-1": {"50%": 42, "90%": 101}, "percent_of_heat_by_frequency_cm-1": {"0 to 20": 13, "20 to 40": 35, "40 to 60": 23, "60 to 80": 14, "80 to 100": 4, "100 to 120": 2, "120 to 140": 3, "140 to 160": 1, "over 160": 4}, "percent_of_heat_by_branch": {"1": 25, "2": 26, "3": 15, "4": 14, "5": 10, "6": 1, "7 to 24": 9}, "modes_that_carry_the_most_heat": [{"branch": 2, "at": "q = (1/17, 0, 1/5)", "equivalent_wavevectors": 12, "frequency_cm-1": 25, "speed_km_per_s": 3.0, "lifetime_ps": 200, "percent_of_heat": 5.1}, {"branch": 5, "at": "q = (0, 0, 1/5)", "equivalent_wavevectors": 2, "frequency_cm-1": 36, "speed_km_per_s": 6.1, "lifetime_ps": 200, "percent_of_heat": 4.4}, {"branch": 4, "at": "q = (1/17, 0, 1/5)", "equivalent_wavevectors": 12, "frequency_cm-1": 42, "speed_km_per_s": 5.1, "lifetime_ps": 61, "percent_of_heat": 4.3}, {"branch": 3, "at": "q = (1/17, 0, 0)", "equivalent_wavevectors": 6, "frequency_cm-1": 31, "speed_km_per_s": 5.2, "lifetime_ps": 100, "percent_of_heat": 4.3}, {"branch": 1, "at": "q = (1/17, 0, 1/5)", "equivalent_wavevectors": 12, "frequency_cm-1": 19, "speed_km_per_s": 2.7, "lifetime_ps": 210, "percent_of_heat": 4.2}, {"branch": 2, "at": "q = (1/17, 0, 0)", "equivalent_wavevectors": 6, "frequency_cm-1": 17, "speed_km_per_s": 2.9, "lifetime_ps": 320, "percent_of_heat": 4.0}, {"branch": 2, "at": "q = (1/17, 1/17, 1/5)", "equivalent_wavevectors": 12, "frequency_cm-1": 31, "speed_km_per_s": 3.6, "lifetime_ps": 120, "percent_of_heat": 3.4}, {"branch": 1, "at": "q = (2/17, 0, 1/5)", "equivalent_wavevectors": 12, "frequency_cm-1": 33, "speed_km_per_s": 3.7, "lifetime_ps": 85, "percent_of_heat": 2.5}], "heat_capacity_weighted_anharmonic_linewidth_percent_of_frequency": 2.6, "cubic_forces_at_classical_thermal_displacements_percent_of_harmonic": 20, "four_phonon_percent_of_heat_carrying_phonons_scattering": 13, "tunnelling_percent_of_conductivity": 1}, "ground_state": {"method": "r²SCAN", "program": "dft", "energy_above_hull_meV_per_atom": 19, "magnetic_order": "none"}, "notes_on_the_results": {"notes": ["The conductivity would be 17% higher without four-phonon scattering, and unchanged in the relaxation-time approximation.", "Our own correction for the longest sound waves, which phono3py's mesh samples poorly, gives 13% of the conductivity.", "By the fitted force constants, the lowest optical mode at Γ is 31 cm⁻¹, moving the atoms mostly perpendicular to c, with 82% of its kinetic energy on La and 18% on O; and the lowest mode of the waves that double the cell, at A, is 20 cm⁻¹, moving the atoms mostly perpendicular to c, with 68% of its kinetic energy on La, 16% on Cu and 15% on O. Under 40 cm⁻¹ the fit can be off by tens of cm⁻¹, and can hide a weak instability.", "A separate calculation of its harmonic spectrum, by frozen waves, found no imaginary mode at its own wavevectors."]}, "run_times": {"this_property": ["Drawing of randomly displaced supercells: 1 s on 4 vCPUs (AMD EPYC).", "r²SCAN single point, 80 runs: from 9 s (24 atoms, 4 k-points) to 37 s (40 atoms, 8 k-points) on 4 vCPUs (AMD EPYC), summing to 26 min.", "r²SCAN single point, 2 runs (40 atoms, 10 k-points): 11 to 21 s each on 16 vCPUs (AMD EPYC).", "r²SCAN DFPT permittivity and Born charges with their ground state (8 atoms, 147 k-points, further k-points of its own for the field's response): 29 s on 4 vCPUs (AMD EPYC).", "phono3py and FourPhonon, phonon Boltzmann transport with three-phonon scattering and randomly sampled four-phonon processes, after a fit of force constants to given forces (8 atoms, 1,445 three-phonon q-points): 2.4 min on 16 vCPUs (Intel Xeon).", "Together these used 2.6 vCPU-hours."]}}